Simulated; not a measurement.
{"material": "amorphous SiO₂/largely crystalline HfO₂ with an oxide layer of C, at 10.9×10¹⁴ cations/cm²", "family": "thinner and thicker dipole layers between amorphous silica and largely crystalline hafnia", "design": {"dopant": "C", "codopant": null, "share": 50, "cations": 12}, "added_cations_1e14_per_cm2": {"C": 10.88}, "method": "Learned potentials made this structure. NEP89 quenched the two films, and PET-MAD relaxed them, and then, with every mass set to 25 u, melted the middle of the stack at 5000 K, held it at 3200 K for 4.5 ps, cooled it to 1400 K in 9 ps and then to 100 K, and relaxed it. r²SCAN at 500 eV (PAW, Γ point, dipole correction) then relaxed it for up to 12 steps, towards 0.12 eV/Å. Atoms tagged 0 stayed where the potentials put them, and those tagged 2 moved as one body. The undoped stacks' and crystalline oxides' values were calculated beforehand in the DFT code, with the same PAW files. A threshold shift is the vacuum step of a blank, which is the same stack with a layer of HfO₂, less this stack's. In trials with C alone, at eight cations a cell, no chain of bonds joined the silica to the hafnia in 12 of 16 cells. The shift of such a cell is that of two separate faces with the oxide between them, and not of a bonded gate stack. About half of the carbon was free CO₂. The blank's layer has as many cations as this one. What HSE06 adds to the blank is taken from a blank with eight. No cell was tested for whether bonds still join the silica to the hafnia.", "check_against_measurements": "At this dose the method failed its check. With La, Al and Y, mean shifts from the blank were 0.37 V off, where predicting no shift gives 0.29, though the three came out in the measured order. From the stack with no layer, which wasn't the check's zero, they were 0.20 V off. The measured values were interpolated or scaled from other doses, and the other elements and quantities are unchecked at this one. No measured shift was compared for C.", "limits": "There is no silicon channel, gate metal or fixed charge, and the layer was put at the interface by hand. The potentials have no explicit long-range electrostatics. PET-MAD's energies favour large dipoles more than r²SCAN's do, so it probably exaggerates differences between layers. The slab's free faces can set its gap. The melt's height is fixed by an assumed volume for each oxide, which the added thickness mostly repeats.", "note": "This is one small glass. Its step scatters from glass to glass by 0.6 to 1.2 V, depending on the layer, so only the mean of many is a prediction. A state's shares are as the DFT code divides it among the atoms, and another division would give other shares.", "zero_of_the_shifts": "The blank only adds HfO₂ to HfO₂, which should shift nothing, yet its vacuum step lies 0.41 ± 0.05 V from that of the stack with no layer, for an unknown cause. So the zero of these shifts is unsure by about that much, and those from the blank were mostly more negative than the measured ones.", "r2SCAN": {"vacuum_step_hafnia_less_silica_eV": -1.34, "slab_gap_eV": 2.871, "highest_filled_state_shares": {"Si": 0.0, "O": 0.97, "Hf": 0.0, "C": 0.03}, "lowest_empty_state_shares": {"Si": 0.0, "O": 0.36, "Hf": 0.13, "C": 0.51}, "threshold_shift_V": -0.38, "largest_force_left_eV_per_angstrom": 1.525, "dopants": {"C": {"effective_coordination_number": 2.0, "oxygen_bond_angstrom": 1.177, "share_of_its_oxygens_on_Si": 0.0, "share_of_its_oxygens_on_Hf": 0.16}}, "Si_O_Si_bridges": 48, "oxygens_on_one_Si": 0, "O_O_bonds": 1}, "structure_from_the_learned_potentials": {"cell_angstrom": [10.5, 10.5, 33.0], "elements": "Si O O Si Si O O O O Si O O O Si O Si O Si O O O O Si O Si Si Si Si O O Si O O O Si Si Si Si O O O O Si O O O Si O O O O O O O O Si O O O O O O O O O Si O Si O Si O Si O O O Hf O O Hf O Hf Hf Hf O O Hf Hf O Hf O O O Hf O Hf O O O O O Hf Hf O O Hf O Hf O O O O O O Hf Hf O O Hf O O O O O Hf O Hf O O O Hf O Hf O O O Hf Hf O O Hf O O O O O C O O O C O O O O C C O O O C O C O O O O C O C O C O C C O O O C O O", "tags": "011110101110101011011100011100110011010010000101001111111101111000100001212211212121211222211211112122212211112111122122121122222212211212112121111111111111111111111111111111111111", "positions_angstrom": [[6.169, 8.598, 8.838], [0.566, 0.276, 11.857], [9.796, 3.276, 9.768], [9.805, 10.02, 11.233], [8.281, 4.887, 13.233], [3.147, 6.063, 7.079], [2.468, 5.541, 11.783], [7.966, 6.501, 6.335], [5.466, 8.148, 10.219], [8.135, 7.795, 12.465], [9.414, 3.989, 14.063], [3.481, 0.656, 8.498], [6.696, 4.549, 13.464], [1.668, 5.991, 7.769], [6.581, 8.183, 12.713], [1.436, 3.488, 6.47], [2.152, 9.808, 13.531], [1.661, 0.772, 12.925], [7.749, 8.847, 9.029], [1.509, 4.519, 14.126], [4.976, 1.204, 10.525], [1.572, 7.925, 11.602], [9.06, 3.06, 6.815], [9.16, 4.525, 7.46], [2.323, 1.757, 8.686], [9.967, 4.248, 11.012], [5.262, 4.73, 12.683], [1.527, 6.481, 10.825], [2.502, 4.258, 5.457], [5.231, 5.897, 5.679], [8.861, 7.904, 9.68], [8.522, 4.477, 11.685], [0.892, 1.212, 9.208], [1.892, 6.64, 9.249], [5.358, 7.676, 11.755], [0.412, 3.417, 13.621], [6.396, 6.218, 6.823], [2.508, 8.342, 12.895], [6.425, 4.864, 7.76], [9.197, 1.808, 7.849], [8.546, 6.523, 13.44], [5.918, 7.503, 7.678], [6.14, 3.351, 7.183], [2.119, 2.193, 7.134], [5.834, 2.175, 8.252], [2.95, 2.745, 9.867], [3.899, 4.96, 6.106], [4.042, 8.346, 12.396], [10.445, 3.09, 5.875], [4.702, 3.563, 6.434], [2.354, 7.065, 13.929], [2.92, 1.536, 12.241], [0.098, 5.721, 10.792], [0.443, 3.43, 12.009], [5.361, 6.053, 11.746], [3.891, 2.261, 11.145], [4.766, 3.455, 11.811], [9.081, 0.732, 10.377], [7.493, 2.953, 6.3], [4.086, 5.013, 13.78], [8.222, 7.192, 10.975], [10.091, 8.863, 10.111], [0.913, 1.868, 13.948], [9.209, 6.753, 8.666], [0.376, 6.528, 6.848], [5.028, 0.92, 8.917], [8.988, 9.21, 12.433], [9.854, 1.72, 9.331], [5.696, 10.062, 8.417], [9.309, 6.097, 7.218], [1.32, 4.409, 7.829], [2.586, 5.516, 13.428], [7.362, 10.174, 25.726], [7.357, 0.781, 21.867], [2.108, 2.439, 27.491], [5.612, 3.81, 26.016], [9.126, 8.803, 23.847], [3.832, 8.752, 21.898], [3.864, 6.394, 27.119], [2.12, 0.96, 23.754], [2.112, 3.809, 26.018], [5.61, 10.096, 22.225], [9.111, 9.061, 26.018], [0.529, 3.408, 21.949], [5.614, 5.249, 27.542], [7.364, 2.214, 23.369], [0.3, 7.334, 23.324], [7.36, 7.649, 25.534], [0.364, 6.396, 27.119], [0.359, 7.648, 25.534], [9.111, 7.69, 27.492], [5.591, 8.821, 23.853], [2.106, 10.024, 22.318], [5.613, 10.499, 27.541], [2.111, 4.795, 22.274], [3.824, 0.692, 21.874], [8.886, 6.26, 23.149], [9.163, 3.531, 23.76], [2.109, 7.689, 27.494], [4.993, 3.249, 17.013], [2.111, 9.06, 26.02], [7.363, 6.395, 27.118], [3.856, 7.648, 25.535], [5.624, 1.036, 23.651], [0.362, 1.146, 27.116], [0.362, 10.173, 25.728], [0.389, 2.083, 23.444], [8.465, 5.982, 20.261], [0.407, 0.683, 21.899], [3.048, 1.191, 15.961], [0.358, 2.397, 25.532], [5.784, 6.304, 23.306], [3.786, 5.956, 21.863], [9.328, 4.535, 21.945], [7.386, 7.547, 23.46], [9.112, 10.499, 27.542], [3.855, 2.397, 25.533], [5.408, 4.66, 22.202], [0.363, 4.925, 25.729], [2.112, 10.498, 27.543], [2.15, 3.526, 23.896], [5.609, 2.44, 27.487], [2.082, 6.279, 23.673], [3.849, 7.398, 23.357], [2.114, 5.247, 27.543], [3.862, 1.146, 27.117], [9.109, 2.44, 27.488], [3.862, 4.924, 25.728], [5.609, 7.69, 27.49], [9.112, 3.811, 26.016], [0.987, 0.962, 16.992], [7.362, 1.147, 27.115], [3.861, 10.173, 25.728], [9.093, 1.017, 23.645], [3.803, 3.439, 21.89], [5.611, 9.061, 26.018], [3.833, 2.092, 23.428], [7.357, 2.4, 25.531], [5.528, 3.534, 23.872], [9.126, 10.107, 22.188], [9.113, 5.249, 27.542], [2.117, 8.763, 23.876], [7.363, 4.926, 25.726], [8.176, 7.763, 18.822], [5.518, 10.154, 19.795], [9.116, 10.241, 18.676], [9.228, 10.276, 19.841], [10.307, 3.73, 17.936], [9.002, 10.186, 17.538], [4.289, 7.382, 16.127], [7.062, 3.223, 15.966], [9.162, 3.406, 20.159], [0.421, 5.892, 21.814], [3.483, 0.032, 18.754], [4.5, 10.358, 19.257], [8.349, 6.878, 19.53], [3.384, 7.588, 18.908], [9.323, 6.449, 16.521], [6.284, 0.023, 16.242], [2.013, 1.084, 16.469], [2.106, 4.672, 19.857], [2.241, 7.718, 18.757], [7.276, 3.845, 22.004], [5.525, 0.817, 14.199], [0.377, 8.723, 21.904], [2.626, 2.748, 18.677], [9.952, 7.291, 16.028], [9.135, 3.135, 17.892], [8.444, 3.036, 19.193], [4.429, 6.257, 16.364], [2.342, 3.696, 19.253], [0.084, 8.14, 15.556], [6.032, 3.243, 16.494], [5.644, 5.255, 19.817], [1.099, 7.854, 18.611], [5.754, 5.684, 18.79], [7.324, 2.594, 19.094], [5.901, 0.41, 15.215], [7.364, 8.752, 21.865], [4.145, 8.515, 15.923]]}, "structure_after_r2SCAN": {"cell_angstrom": [10.5, 10.5, 33.0], "elements": "Si O O Si Si O O O O Si O O O Si O Si O Si O O O O Si O Si Si Si Si O O Si O O O Si Si Si Si O O O O Si O O O Si O O O O O O O O Si O O O O O O O O O Si O Si O Si O Si O O O Hf O O Hf O Hf Hf Hf O O Hf Hf O Hf O O O Hf O Hf O O O O O Hf Hf O O Hf O Hf O O O O O O Hf Hf O O Hf O O O O O Hf O Hf O O O Hf O Hf O O O Hf Hf O O Hf O O O O O C O O O C O O O O C C O O O C O C O O O O C O C O C O C C O O O C O O", "tags": "011110101110101011011100011100110011010010000101001111111101111000100001212211212121211222211211112122212211112111122122121122222212211212112121111111111111111111111111111111111111", "positions_angstrom": [[6.169, 8.598, 8.838], [0.568, 0.268, 11.869], [9.803, 3.275, 9.768], [9.812, 10.017, 11.233], [8.291, 4.868, 13.245], [3.147, 6.063, 7.079], [2.492, 5.548, 11.796], [7.966, 6.501, 6.335], [5.475, 8.141, 10.222], [8.155, 7.779, 12.464], [9.434, 3.986, 14.071], [3.481, 0.656, 8.498], [6.71, 4.514, 13.488], [1.668, 5.991, 7.769], [6.603, 8.179, 12.706], [1.436, 3.488, 6.47], [2.178, 9.805, 13.522], [1.669, 0.767, 12.93], [7.749, 8.847, 9.029], [1.538, 4.502, 14.114], [4.982, 1.22, 10.522], [1.582, 7.921, 11.597], [9.06, 3.06, 6.815], [9.16, 4.525, 7.46], [2.323, 1.757, 8.686], [9.973, 4.235, 11.024], [5.275, 4.728, 12.715], [1.542, 6.471, 10.83], [2.502, 4.258, 5.457], [5.231, 5.897, 5.679], [8.867, 7.909, 9.676], [8.528, 4.467, 11.694], [0.892, 1.212, 9.208], [1.892, 6.64, 9.249], [5.379, 7.662, 11.759], [0.432, 3.405, 13.633], [6.396, 6.218, 6.823], [2.517, 8.333, 12.89], [6.425, 4.864, 7.76], [9.197, 1.808, 7.849], [8.549, 6.506, 13.442], [5.918, 7.503, 7.678], [6.14, 3.351, 7.183], [2.119, 2.193, 7.134], [5.834, 2.175, 8.252], [2.956, 2.749, 9.862], [3.899, 4.96, 6.106], [4.056, 8.31, 12.408], [10.445, 3.09, 5.875], [4.702, 3.563, 6.434], [2.331, 7.074, 13.935], [2.918, 1.526, 12.226], [0.117, 5.703, 10.806], [0.436, 3.403, 12.019], [5.407, 6.038, 11.762], [3.892, 2.267, 11.148], [4.743, 3.459, 11.849], [9.087, 0.733, 10.383], [7.493, 2.953, 6.3], [4.111, 5.061, 13.811], [8.248, 7.184, 10.972], [10.098, 8.87, 10.102], [0.937, 1.856, 13.959], [9.209, 6.753, 8.666], [0.376, 6.528, 6.848], [5.028, 0.92, 8.917], [9.01, 9.193, 12.432], [9.854, 1.72, 9.331], [5.696, 10.062, 8.417], [9.309, 6.097, 7.218], [1.32, 4.409, 7.829], [2.601, 5.527, 13.445], [7.81, 10.719, 25.863], [7.791, 1.38, 22.031], [2.557, 2.984, 27.629], [6.061, 4.355, 26.154], [9.571, 9.368, 24.003], [4.286, 9.298, 22.046], [4.312, 6.938, 27.256], [2.56, 1.512, 23.896], [2.56, 4.354, 26.156], [6.062, 10.683, 22.409], [9.56, 9.605, 26.156], [0.877, 3.971, 22.097], [6.063, 5.793, 27.68], [7.819, 2.796, 23.517], [0.785, 7.906, 23.458], [7.809, 8.193, 25.672], [0.812, 6.94, 27.256], [0.808, 8.192, 25.672], [9.56, 8.235, 27.63], [6.041, 9.368, 24.01], [2.549, 10.589, 22.455], [6.062, 11.043, 27.679], [2.558, 5.325, 22.229], [4.274, 1.246, 22.044], [9.342, 6.845, 23.341], [9.588, 4.083, 23.961], [2.557, 8.233, 27.632], [5.51, 2.858, 17.703], [2.56, 9.604, 26.158], [7.812, 6.94, 27.256], [4.305, 8.192, 25.673], [6.064, 1.602, 23.832], [0.81, 1.691, 27.254], [0.81, 10.718, 25.866], [0.828, 2.655, 23.585], [8.047, 6.999, 20.603], [0.838, 1.246, 22.065], [3.333, 1.37, 15.99], [0.806, 2.942, 25.67], [6.259, 6.848, 23.4], [4.291, 6.481, 21.951], [9.76, 5.191, 22.122], [7.826, 8.109, 23.6], [9.56, 11.043, 27.68], [4.304, 2.942, 25.67], [5.887, 5.192, 22.273], [0.812, 5.469, 25.867], [2.561, 11.042, 27.68], [2.59, 4.082, 23.985], [6.058, 2.985, 27.625], [2.562, 6.836, 23.707], [4.314, 7.914, 23.457], [2.563, 5.792, 27.681], [4.311, 1.691, 27.254], [9.558, 2.985, 27.626], [4.311, 5.468, 25.866], [6.058, 8.234, 27.628], [9.561, 4.356, 26.154], [1.449, 0.669, 17.183], [7.811, 1.691, 27.253], [4.31, 10.718, 25.866], [9.533, 1.575, 23.815], [4.307, 3.966, 22.03], [6.06, 9.606, 26.155], [4.267, 2.662, 23.57], [7.806, 2.944, 25.669], [5.999, 4.111, 23.996], [9.566, 10.677, 22.364], [9.562, 5.793, 27.68], [2.549, 9.319, 24.009], [7.811, 5.47, 25.864], [7.744, 8.617, 18.962], [5.974, 10.694, 20.0], [9.26, 11.079, 18.87], [9.55, 10.949, 20.001], [11.618, 4.897, 18.364], [8.982, 11.191, 17.76], [3.506, 7.492, 16.538], [7.269, 2.804, 16.16], [9.806, 4.861, 20.107], [0.846, 6.498, 21.966], [3.914, 0.32, 18.95], [4.927, 10.767, 19.476], [7.917, 7.822, 19.783], [2.498, 8.034, 19.405], [8.57, 6.525, 16.744], [6.146, -0.269, 16.034], [2.387, 1.032, 16.59], [2.403, 5.175, 20.103], [1.347, 8.076, 19.262], [7.77, 4.363, 22.1], [5.605, 0.524, 13.922], [0.811, 9.293, 22.039], [2.465, 3.109, 19.045], [9.28, 7.308, 16.264], [10.376, 4.112, 18.072], [9.405, 4.266, 19.019], [3.6, 6.353, 16.729], [2.092, 4.236, 19.276], [-0.517, 8.101, 15.791], [6.402, 2.841, 16.942], [5.934, 5.363, 19.751], [0.199, 8.154, 19.088], [5.915, 5.722, 18.682], [8.311, 3.787, 18.796], [5.868, 0.124, 14.976], [7.802, 9.375, 22.051], [3.422, 8.637, 16.355]]}, "run_times": ["melt and quench of 2 cells with the learned potential PET-MAD, 64 runs (180 atoms): 2,877 to 6,051 s each on 4 vCPUs (AMD EPYC, Intel Xeon).", "r²SCAN relaxation, 117 runs (180 atoms): 285 to 1,718 s each on 16 vCPUs (AMD EPYC, Intel Xeon).", "HSE06 single point, 3 runs (180 atoms): 545 to 676 s each on 16 vCPUs (AMD EPYC).", "r²SCAN relaxation, 4 runs (180 atoms): 902 to 1,943 s each on 16 vCPUs (AMD EPYC, Intel Xeon)."]}